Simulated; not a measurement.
{"formula": "W2TeSe3", "space_group": "P3m1", "property": "Pockels effect", "method": {"name": "r²SCAN perturbation theory for χ⁽²⁾, the Raman tensors and the Born charges, and r²SCAN+rVV10 finite displacements for the vibrations at Γ, in a clamped cell at 0 K and at low optical frequency", "program": "The DFT code, with our own scripts for combining those by Veithen, Gonze and Ghosez's formula", "known_error": "In our tests on three crystals whose gaps in r²SCAN are under 1.5 eV, CdSe's r was 0.9 times the measured one, GaAs's 1.4 times, and CuCl's had the wrong sign."}, "notes": ["r is in Voigt's notation, with x along a and z along c. Symmetry gives the entries that aren't listed, and all change sign in the inverted crystal.", "Each largest value is over all polarisations of the light and directions of the field. The field's sense, which isn't given, is the one that makes r positive, and its parts' signs follow that.", "A field E changes the refractive index n by −n³rE/2.", "The values leave out spin–orbit coupling.", "The remaining notes are on the crystal's structure and ground state.", "Without spin–orbit coupling, a narrow gap in r²SCAN+rVV10 of a compound of Sb, Te, Hg or Tl can be too wide as well as too narrow."], "caution": "The crystal's structure or ground state is in some doubt; see the notes after the results.", "values": {"largest_r_pm_per_V": 2.44, "largest_n3r_pm_per_V": 43.3, "largest_n3r_over_the_permittivity_along_the_field_pm_per_V": 6.32, "of_the_largest_r": {"light_polarised": "along c", "field": "along c", "electrons_part_pm_per_V": 2.18, "ions_part_pm_per_V": 0.26, "clamped_permittivity_along_the_field": 6.85, "vibrations_that_give_most": [{"frequency_cm-1": 207, "part_pm_per_V": 0.21, "kinetic_energy": "62% on Te and 28% on Se"}, {"frequency_cm-1": 251, "part_pm_per_V": 0.1, "kinetic_energy": "100% on Se"}, {"frequency_cm-1": 287, "part_pm_per_V": -0.07, "kinetic_energy": "52% on Se and 43% on W"}]}, "r_pm_per_V": {"r33": -2.44, "r51": -0.23, "r22": 0.22, "r13": -0.14}, "electrons_parts_pm_per_V": {"r33": -2.18, "r51": -0.19, "r22": 0.23, "r13": -0.08}, "ions_parts_pm_per_V": {"r33": -0.26, "r51": -0.04, "r22": -0.01, "r13": -0.05}, "refractive_indices_for_light_polarised": {"across c": 3.937, "along c": 2.606}}, "structure": {"cell": {"a": 3.356, "c": 13.418}, "sites": [["W", "1a", 0, 0, 0], ["W", "1b", "1/3", "2/3", 0.4844], ["Te", "1a", 0, 0, 0.6248], ["Se", "1a", 0, 0, 0.3627], ["Se", "1b", "1/3", "2/3", 0.1227], ["Se", "1b", "1/3", "2/3", 0.8774]], "relaxed_in": "r²SCAN+rVV10", "starting_structure": "a calculated one from the Alexandria database"}, "ground_state": {"method": "r²SCAN+rVV10", "program": "dft", "energy_above_hull_meV_per_atom": 32, "magnetic_order": "none"}, "notes_on_the_results": {"notes": ["The electrons' response keeps r²SCAN's own gap, which is about 1.2 eV on its k-mesh, though a mesh can miss the band edges. The cell is clamped, as above its acoustic resonances, so the part that a piezoelectric strain adds is left out.", "The product n³r is largest for about the same light and field as r.", "The ratio of n³r to the clamped permittivity along the field is largest for about the same light and field as r.", "The remaining notes are on the crystal's structure and ground state.", "Learned potentials relaxed some other structures of this formula and put them higher, and DFT didn't calculate them, so one may still be lower."]}, "run_times": {"this_property": ["r²SCAN DFPT Raman tensors and χ⁽²⁾ with their ground state (6 atoms, 98 k-points, 432-point k-mesh for the density and further k-points of its own for the field's response): 2.5 min on 16 vCPUs (Intel Xeon).", "r²SCAN+rVV10 finite-difference Γ-point phonons with their ground state (6 atoms, 225 k-points): 58 s on 16 vCPUs (Intel Xeon).", "r²SCAN DFPT permittivity and Born charges with their ground state (6 atoms, 225 k-points, further k-points of its own for the field's response): 14 s on 16 vCPUs (AMD EPYC).", "Together these used 58 vCPU-minutes."]}}